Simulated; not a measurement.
{"formula": "MgZnSeS", "space_group": "R3m", "property": "self-trapping of a carrier as a small polaron", "of": {"carrier": "electron"}, "method": {"name": "r²SCAN supercell at one k-point, searched from several distortions in PBEsol, with the carrier's self-interaction avoided by taking its energy from an orbital of the distorted, neutral cell and its forces from a run with a twentieth of it", "program": "VASP 6.6.1, with our DFT code for the permittivities", "known_error": "In 34 cases in oxides and halides, of which only three were free holes, it agreed with measurement on whether a carrier traps itself."}, "notes": ["A starting distortion around a single atom was calculated for Zn, and for no other element.", "The remaining notes are on the crystal's structure and ground state.", "The gap in r²SCAN is typically 20 to 30% too narrow, by our tests."], "structure": {"cell": {"a": 4.011, "c": 19.619}, "sites": [["Mg", "3a", 0, 0, 0], ["Zn", "3a", 0, 0, 0.4923], ["Se", "3a", 0, 0, 0.8683], ["S", "3a", 0, 0, 0.3731]], "relaxed_in": "r²SCAN", "starting_structure": "a calculated one from the Alexandria database"}, "values": {"trapping_energy_eV": 0.0}, "ground_state": {"method": "r²SCAN", "program": "our DFT code", "energy_above_hull_meV_per_atom": 26, "magnetic_order": "none"}, "notes_on_the_results": {"notes": ["The supercell has 48 atoms, and its images lie 10.6 Å apart. In that cell, at one mean-value k-point, away from Γ, VASP relaxed two starting distortions with PBEsol, in which none bound the electron, and then the likeliest of them with r²SCAN. In r²SCAN, at that k-point, the undistorted cell's lowest empty orbital is 42% on Se, 35% on Zn, 17% on S and 7% on Mg, counting only what lies within spheres about the atoms, which would miss much of it if it is s-like.", "No self-trapped electron was found. From the likeliest starting structure it spread too far to count as localised in both functionals, even when the forces that it exerts on the atoms were artificially increased. So the trapping energy is given as 0. A large polaron, wider than the cell, isn't ruled out."]}, "run_times": {"this_property": ["Our DFT code, r²SCAN single point (4 atoms, 108 k-points): 4 s on 4 vCPUs (AMD EPYC).", "Our DFT code, r²SCAN DFPT Γ-point phonons, permittivity and Born charges with their ground state (4 atoms, 196 k-points, further k-points of its own for the field's response): 27 s on 4 vCPUs (AMD EPYC).", "pydefect, finite-size charge corrections: 4 s on 4 vCPUs (AMD EPYC)."]}}